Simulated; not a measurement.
{"formula": "BaCdOSe", "space_group": "P6_3mc", "property": "spin–orbit splittings at the band edges", "method": {"name": "r²SCAN with spin–orbit coupling", "program": "dft", "known_error": "In our tests on 11 semiconductors with no atom heavier than tellurium, r²SCAN's split-off energies were typically 5% under the measured ones (in Carrier and Wei, arXiv:cond-mat/0403409), while its gaps are usually too narrow, and its spin splittings have had only one test against measurement (Sakano et al., arXiv:1205.3005)."}, "notes": ["The bands, and so the gap, were made self-consistent with spin–orbit coupling, with no atom moved.", "The remaining notes are on the crystal's structure and ground state.", "The gap of an oxide of Zn, Cd, In or tetravalent Sn in r²SCAN+rVV10 is often half the real one."], "values": {"r²SCAN_gap_without_the_coupling_eV": 2.16, "r²SCAN_gap_with_the_coupling_eV": 2.06, "valence_top_at": "Γ", "conduction_bottom_at": "Γ", "valence_spin_splitting_meV": 0, "valence_spin_splitting_coefficient_α_eV_Å": "under 0.05", "conduction_spin_splitting_meV": 0, "conduction_spin_splitting_coefficient_α_eV_Å": 0.21}, "structure": {"cell": {"a": 4.292, "c": 12.529}, "sites": [["Ba", "2b", "1/3", "2/3", 0], ["Cd", "2a", 0, 0, 0.2236], ["O", "2a", 0, 0, 0.0545], ["Se", "2b", "1/3", "2/3", 0.3032]], "relaxed_in": "r²SCAN+rVV10", "starting_structure": "a calculated one from the Open Quantum Materials Database"}, "ground_state": {"method": "r²SCAN+rVV10", "program": "dft", "energy_above_hull_meV_per_atom": 0, "magnetic_order": "none"}, "notes_on_the_results": {"notes": ["Without the coupling, the valence edge at Γ has three levels within 105 meV. With it, the second pair of levels there lies 93 meV lower than the first, and the third 194 meV lower. The closest fit to one threefold level has a split-off energy of 121 meV, with the reverse of the coupling's sign in p orbitals. That doesn't count as a value, since without the coupling another level lies only 99 meV beyond them, and may be among those pairs.", "Without the coupling, the conduction edge isn't a threefold level that lies clear of the other bands, so it gets no split-off energy.", "Spins at the valence edge: the band's two branches lie within 1 meV of each other. Near Γ they have no splitting that is linear in k, or one with a coefficient under 0.05 eV Å.", "Spins at the conduction edge: the band's two branches lie within 1 meV of each other. Near Γ they part by 2αk, with a linear coefficient α of 0.21 eV Å across [0 0 1] and next to nothing along it. The spins circle round the point at right angles to k, in Rashba's pattern. Their component along any one axis makes up at most 50% of their squared length, with each direction of k weighted by its splitting squared. Rashba's pattern makes up 100% of the spins' squared length, with the same weights."]}, "run_times": {"this_property": ["r²SCAN single point, 2 runs (8 atoms): 5 s (54 k-points) and 7 s (243 k-points) on 4 vCPUs (AMD EPYC).", "r²SCAN single point with band energies, 2 runs (8 atoms, 54 k-points): 9 s (bands at 48 k-points) and 14 s (bands at 3 k-points) on 4 vCPUs.", "r²SCAN+SOC single point with band energies (8 atoms, 54 k-points, with a search for the band edges over many further k-points): 11 s on 16 vCPUs (AMD EPYC).", "Together these used 5.3 vCPU-minutes."]}}